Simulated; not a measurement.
{"formula": "Tm2S3", "space_group": "Ia-3", "property": "the band gap in LAK, TASK, mTASK or HLE17, semilocal stand-ins for a hybrid", "method": {"name": "a meta-GGA made for gaps, starting from the crystal as relaxed in r²SCAN", "program": "VASP 6.6.1", "settings": {"functional": "HLE17"}, "run_in": "HLE17", "in_general": "Each meta-GGA is self-consistent on the ground state's structure and magnetic order, without spin–orbit coupling. Against measured gaps, our mean signed errors for s–p semiconductors and for insulators over 4.5 eV were: TASK +0.1 and −0.5 eV, mTASK +0.4 and +0.5, LAK −0.2 and −2.4, HLE17 −0.3 and −1.7, and r²SCAN −0.6 and −2.5. All were low for oxides with empty d shells, and TASK averaged −0.7 in oxides and fluorides. VASP gives the levels, and our own scripts find the band edges. Any check in GPAW calls Libxc through a wrapper of our own for LAK and HLE17, and makes some of its PAW files afresh.", "caveats": ["HLE17's authors scaled its exchange and correlation empirically, partly to match semiconductors' measured band gaps, and this crystal may have been among those used.", "Our PAW files hold the 4f electrons of Tm in the core, as those of a trivalent ion, so its 4f moments and levels are left out unless a method treats that shell by name."]}, "structure": {"cell": {"a": 12.488}, "sites": [["Tm", "8a", 0, 0, 0], ["Tm", "24d", 0.2981, 0, 0.25], ["S", "48e", 0.0892, 0.1434, 0.6335]], "relaxed_in": "r²SCAN", "starting_structure": "a measured one from the Crystallography Open Database"}, "values": {"band_gap_in_HLE17_in_eV": 2.79, "excess_of_the_least_direct_gap_over_the_band_gap_in_HLE17_in_eV": 0}, "notes_on_the_results": {"notes": ["Band gap in HLE17, by VASP, on the structure that r²SCAN gave: 2.79 eV, direct, at Γ.", "Band gap in r²SCAN itself, by our DFT code in the ground state: 2.64 eV, direct, at Γ."]}, "run_times": {"this_calculation": ["VASP, HLE17 ground state and band-edge search (40 atoms, 3×3×3 k-mesh): 13 min on 16 vCPUs (Intel Xeon)."]}}